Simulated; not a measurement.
{"formula": "SbS24I3", "space_group": "R3m", "property": "refractive index and optical absorption", "method": {"name": "r²SCAN+rVV10 by independent particles, moved to HSE06's gap, without excitons, local fields, phonons or spin–orbit coupling", "program": "dft", "known_error": "In our tests on three crystals of molecules or rare-gas atoms the refractive index was 6 to 9% too high, partly because their relaxed cells are denser than the measured ones."}, "notes": ["Local fields, which are strong in a molecule or a molecular ion, would lower the index most along its bonds, and can halve the birefringence. If p, d or f levels of Sb and I form a band edge, spin–orbit coupling mixes them, which can brighten a weak or forbidden transition, though not one that parity forbids.", "The onsets rest on HSE06's gap, which is too narrow in such crystals, and leave out excitons, which lower a real edge and so take back much of that error, or reverse it. In our two tests, that gap lay 0.3 and 0.4 eV above the measured edge of absorption.", "Coordinates of k are in the reciprocal axes of the conventional cell.", "The remaining notes are on the crystal's structure and ground state.", "In a crystal of molecules, the gap in r²SCAN+rVV10 was typically 35 to 45% narrower than by G₀W₀ in our tests."], "caution": "Some of these results are doubtful; see the notes after them.", "values": {"refractive_index_at_long_wavelengths": 2.32, "electronic_permittivity": 5.36, "refractive_index_at_589_nm": 2.46, "refractive_index_at_589_nm_by_polarisation": {"across c": 2.61, "along c": 2.12}, "birefringence_at_long_wavelengths": 0.414, "birefringence_at_589_nm": 0.494, "abbe_number": 12, "onset_of_direct_absorption_at_1_per_μm_eV": 3.29, "onset_above_band_gap_eV": 0.08, "onset_of_direct_absorption_at_10_per_μm_eV": 3.74, "direct_absorption_at_589_nm_per_μm": 0, "efficiency_of_an_ideal_solar_cell_0.5_μm_thick_by_direct_absorption_percent": 1.9}, "structure": {"cell": {"a": 24.837, "c": 4.33}, "sites": [["Sb", "3a", 0, 0, 0.0201], ["S", "9b", 0.0914, 0.9086, 0.0435], ["S", "9b", 0.2005, 0.7995, 0.0712], ["S", "18c", 0.039, 0.2131, 0.2747], ["S", "18c", 0.0407, 0.4247, 0.7301], ["S", "18c", 0.1175, 0.3681, 0.3007], ["I", "9b", 0.2777, 0.7223, 0.3591]], "relaxed_in": "r²SCAN+rVV10", "starting_structure": "a measured one from the Crystallography Open Database"}, "ground_state": {"method": "r²SCAN+rVV10", "program": "dft", "energy_above_hull_meV_per_atom": 3, "magnetic_order": "none"}, "notes_on_the_results": {"notes": ["Every transition is moved up by 0.70 eV, which makes the least direct gap 3.22 eV, as in HSE06. That is also its band gap, to within 0.02 eV.", "The transition across r²SCAN+rVV10's least direct gap, at a point near k = (0.11, 0.89, 0.47), is weak: its Kane energy 2|p|²/m is 0.08 eV, as a mean over polarisations (0.12 across c and 0.02 along c). Several states lie at each end, and the Kane energy is summed over those at one end. The first transition at that point whose mean Kane energy is 1 eV or more lies 0.64 eV higher.", "The polarisations' onsets lie close together: their spread, from where one reaches 1 per μm to where all do, is 0.01 eV.", "Up to 10 eV, the mean ε₂, smoothed by 0.1 eV, has peaks of 7.6 at 4.3 eV, 8.1 at 5.6 eV, 6.4 at 6.2 eV and 5.7 at 8.6 eV.", "Spin–orbit coupling, which is left out, narrows the least direct gap by 0.08 eV, and may move the onsets by as much."]}, "run_times": {"this_property": ["HSE06 single point with band energies (28 atoms, 28 k-points, bands at 4 k-points): 2.8 min on 32 vCPUs (Intel Xeon).", "r²SCAN+rVV10 single point with independent-particle optics (28 atoms, 28 k-points, 242 bands, k·p interpolation between the k-points): 3.9 min on 4 vCPUs (Intel Xeon).", "r²SCAN+rVV10 single point with independent-particle optics (28 atoms, 28 k-points, 1 k-point for the optics, 59 empty bands): 42 s on 16 vCPUs (Intel Xeon).", "Together these used 1.9 vCPU-hours."]}}